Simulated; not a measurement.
{"series": "Decomposition of MCp(CO)2 in the gas", "what_changes": "the metal M", "about": "These values are gathered from the members' own records, and the series may have further members that aren't given here. A pair of members is compared in the methods that have both. The methods disagree on it if two put it in opposite orders, each by more than any stated margin, and it's otherwise too close to tell if one is within that margin. Signs are counted likewise. A percentage is null where the mean size is within the margin. Agreement between methods doesn't show that they're right.", "quantities": [{"quantity": "log10 of the forward rate per second of the first step of decomposition, or of a ceiling on it, at 300 °C", "methods_and_checks": ["Single points in Gaussian bases in the DFT code, on PBE0-D3(BJ) structures, for the single steps that a search with the learned potential OrbMol-v2 found likeliest. Saddles have transition-state theory's rates, and bonds that break without one a ceiling, from rejoining at every collision. The rates are for 10 Pa of the vapour in 100 Pa of N2, and are forward ones alone, so less is lost where the products rejoin. Surfaces, chains and routes of several steps aren't counted, and can be far faster. Against 5 measured rates of silanes' and aluminium alkyls' eliminations at high pressure, the rates were off by a mean factor of 18.1 in ωB97M-V, 19.8 in PBE0-D3(BJ) and 86.0 in r²SCAN-D4. As free-energy barriers, in ωB97M-V, 8 differences between them of over 0.2 eV (0.68 on average) were 29% off, and 100% had the right sign. So ωB97M-V missed our pass mark (tenfold, with differences under 50% off and 85% right in sign). No transition metal's rate was checked, nor the slowing at low pressure."], "members": [{"member": "CoCp(CO)2", "note": "In ωB97M-V at 300 °C the fastest is CoCp(CO)2 → CoCp(CO) + CO, which has only a ceiling. It's for single molecules, with no oligomer counted. Its own record has doubts.", "ωB97M-V": 5.4, "PBE0-D3(BJ)": 4.5, "r²SCAN-D4": 1.0, "ωB97M(2)": -8.8, "CCSD(T)": 2.2}, {"member": "RhCp(CO)2", "note": "In ωB97M-V at 300 °C the fastest is RhCp(CO)2 → RhCp(CO) + CO, which has only a ceiling. It's for single molecules, with no oligomer counted. Its own record has doubts.", "ωB97M-V": -1.1, "PBE0-D3(BJ)": -3.7, "r²SCAN-D4": -5.0, "ωB97M(2)": -3.4, "CCSD(T)": -2.6}, {"member": "IrCp(CO)2", "note": "In ωB97M-V at 300 °C the fastest is IrCp(CO)2 → IrCp(CO) + CO, which has only a ceiling. It's for single molecules, with no oligomer counted. Its own record has doubts.", "ωB97M-V": -6.1, "PBE0-D3(BJ)": -8.5, "r²SCAN-D4": -8.6, "ωB97M(2)": -8.3, "CCSD(T)": -7.2}], "agreement": {"margin": 0.5, "all methods": {"on_each_member's_sign": {"agree": 2, "disagree": 1}, "on_each_pair's_order": {"agree": 1, "disagree": 1, "too_close_to_tell": 1}}, "PBE0-D3(BJ) against ωB97M-V": {"on_each_member's_sign": {"agree": 3, "disagree": 0}, "on_each_pair's_order": {"agree": 3, "disagree": 0}, "mean_difference": -1.97, "mean_absolute_difference_as_percent_of_the_mean_size": 46.8, "mean_absolute_difference_in_changes_between_members_as_percent_of_their_mean_size": 14.8}, "r²SCAN-D4 against ωB97M-V": {"on_each_member's_sign": {"agree": 3, "disagree": 0}, "on_each_pair's_order": {"agree": 3, "disagree": 0}, "mean_difference": -3.6, "mean_absolute_difference_as_percent_of_the_mean_size": 85.7, "mean_absolute_difference_in_changes_between_members_as_percent_of_their_mean_size": 16.5}, "ωB97M(2) against ωB97M-V": {"on_each_member's_sign": {"agree": 2, "disagree": 1}, "on_each_pair's_order": {"agree": 1, "disagree": 1, "too_close_to_tell": 1}, "mean_difference": -6.23, "mean_absolute_difference_as_percent_of_the_mean_size": 148.4, "mean_absolute_difference_in_changes_between_members_as_percent_of_their_mean_size": 104.3}, "CCSD(T) against ωB97M-V": {"on_each_member's_sign": {"agree": 3, "disagree": 0}, "on_each_pair's_order": {"agree": 3, "disagree": 0}, "mean_difference": -1.93, "mean_absolute_difference_as_percent_of_the_mean_size": 46.0, "mean_absolute_difference_in_changes_between_members_as_percent_of_their_mean_size": 18.3}}}]}